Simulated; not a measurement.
{"formula": "BiCoOsO6", "space_group": "P312", "property": "magnetic ground state among collinear orders", "method": {"name": "r²SCAN+U (U = 2.3 eV on Co)", "program": "dft", "known_error": "On oxides and halides with a U in our tests, it told rightly whether a magnet has a net moment or is an antiferromagnet in 158 of 184, missed measured ordered moments by 0.3 μB on average, and gave an order to 10 of 11 that really have none. Its competing phases and elements may have used any of our builds. Put on one zero, their energies agreed within 0.13 meV per atom in nine of ten, but about one magnetic run in fifty ended in another state."}, "notes": ["The moments are spins alone, and a site's is that within a sphere whose radius is about 0.4 of its atom's shortest bond. That holds only a third to three quarters of a 4d or 5d ion's spin.", "The values with spin–orbit coupling rest on a further run, with no atom moved and the spins started along c. All the others leave it out.", "The polarisation is averaged over about 0.1 eV.", "The magnetic orders were compared without spin–orbit coupling, which is strong on Os, and can change which is lowest."], "caution": "Some of these results are doubtful; see the notes after them.", "values": {"magnetic_order": "ferromagnetic", "kind_of_order_is_decided_in_this_method": true, "net_moment_μB_per_formula_unit": 2.0, "magnetisation_T": 0.22, "site_moments_μB": {"Co": 0.04, "Os": 0.93, "O": 0.07}, "spin_polarisation_at_fermi_level_percent": 100, "whole_band_gap_of_the_insulating_spin_eV": 0.66, "with_spin_orbit": {"sizes_of_spin_moments_μB": {"Os": 0.85}, "net_spin_moment_μB_per_formula_unit": 1.86}, "without_it_on_the_same_k_points": {"sizes_of_spin_moments_μB": {"Os": 0.93}, "net_spin_moment_μB_per_formula_unit": 2.0}, "list_of_orders": [{"order": "parallel spins", "energy_meV_per_magnetic_atom": 0}, {"order": "no moments", "energy_meV_per_magnetic_atom": 297}, {"order": "spins opposed in none of the Co–Os pairs at 2.92 Å, half of the Co–Co pairs at 4.89 Å and half of the Os–Os pairs at 4.89 Å (1.9 μB on Co)", "energy_meV_per_magnetic_atom": 595}, {"order": "spins opposed in all of the Co–Os pairs at 2.92 Å, all of the Co–Co pairs at 4.89 Å and all of the Os–Os pairs at 4.89 Å (2.1 μB on Co and 0.5 μB on Os)", "energy_meV_per_magnetic_atom": 757}]}, "structure": {"cell": {"a": 5.054, "c": 4.888}, "sites": [["Bi", "1a", 0, 0, 0], ["Co", "1d", "1/3", "2/3", 0.5], ["Os", "1f", "2/3", "1/3", 0.5], ["O", "6l", 0.0031, 0.3746, 0.2849]], "relaxed_in": "r²SCAN+U (U = 2.3 eV on Co)", "starting_structure": "a calculated one from the Alexandria database"}, "ground_state": {"method": "r²SCAN+U", "program": "dft", "energy_above_hull_meV_per_atom": 53}, "notes_on_the_results": {"notes": ["By their coarse meshes of k-points, the list's energies can be several meV off.", "This is the lowest state found from 21 collinear starts. The list's distances and energies, per Os, are from rougher runs with fewer k-points, on the structure relaxed from parallel spins. With the two compared states relaxed and with the full k-points, the best other state (spins opposed in all of the Os–Os pairs at 4.89 Å) lies 19.3 meV per Os higher. The list leaves out further states, from +621 up.", "The Os ions lie on a symmetry axis and, by a rough count from the net moment, may have their d level partly filled. Uniform strains that split it led to no clearly lower state, but no run started from a Jahn–Teller distortion that alternates from ion to ion. So r²SCAN+U could have missed a gap that needs such a distortion, or an order of the orbitals or charges.", "A run that starts from free atoms' orbitals, with high parallel spins, ends instead in another metallic state with moments of 1.9 μB. That lies 57 meV per atom above the lowest state that a search of the orbitals finds, with both on a starting guess that a learned potential had relaxed and DFT hadn't.", "It is a half-metal, with its gap in the minority spin.", "The crystal comes out as a metal with its U, which suits insulators: a U favours moments, and an order of charges or orbitals that would open a gap can be missed.", "Spin–orbit coupling takes the ground state's density of states at the Fermi level from 0.44 to 0.28 per eV per atom."]}}